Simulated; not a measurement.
{"formula": "ZnGeF6", "space_group": "R-3", "property": "effective masses", "method": {"name": "r²SCAN without spin–orbit coupling or phonons, as the bare bands' conductivity masses, averaged over each edge's carriers at 300 K", "program": "The DFT code and BoltzTraP2 26.3.1", "known_error": "We have no test on bands as narrow as its holes', whose masses depend strongly on the functional, and whose real carriers often hop as small polarons, while in our tests the electrons' masses of 12 semiconductors were 8% off HSE06's."}, "notes": ["A carrier's mass is the harmonic mean over directions.", "The distance to the next band is the least at one k-point, among the states within 0.1 eV of the edge.", "Coordinates of k are in the reciprocal axes of the conventional cell.", "The remaining notes are on the crystal's structure and ground state.", "The gap of a halide in r²SCAN is typically 25 to 35% too narrow, by our tests."], "caution": "Some of these results are doubtful; see the notes after them.", "structure": {"cell": {"a": 4.96, "c": 13.279}, "sites": [["Zn", "3a", 0, 0, 0], ["Ge", "3b", 0, 0, 0.5], ["F", "18f", 0.0226, 0.3869, 0.2451]], "relaxed_in": "r²SCAN", "starting_structure": "a calculated one, made by putting other elements into a structure from the Materials Project or the Crystallography Open Database and relaxing it with the learned potential PET-OMat"}, "values": {"electron_mass_mₑ": 0.54, "electron_masses_by_direction_mₑ": {"in the ab plane": 0.57, "along c": 0.5}, "electron_density_of_states_mass_mₑ": 0.54, "effective_density_of_conduction_states_at_300_K_per_cm3": 9.9e+18, "conduction_bottom_at": "Γ", "distance_to_the_next_conduction_band_eV": "over 5", "hole_mass_mₑ": 7.0, "hole_masses_by_direction_mₑ": {"in the ab plane": 8.2, "along c": 5.4}, "hole_density_of_states_mass_mₑ": 23, "effective_density_of_valence_states_at_300_K_per_cm3": 2.7e+21, "valence_top_at": "zone-boundary point k = (0, 0.5, 1)", "distance_to_the_next_valence_band_eV": 0.0}, "ground_state": {"method": "r²SCAN", "program": "dft", "energy_above_hull_meV_per_atom": 0, "magnetic_order": "none"}, "notes_on_the_results": {"notes": ["Electrons, whose edge lies at Γ: 0.57 mₑ in the ab plane and 0.50 along c, with a harmonic mean of 0.54. Their density-of-states mass, with all bands and valleys, is 0.54 mₑ. At the edge's own wavevector, the next band lies 5.92 eV higher. Among the states within 0.1 eV of the edge, that vertical distance falls to about 5.66 eV.", "The valence band comes within 0.02 eV of its top at Γ too.", "HSE06 puts a band edge in another valley, so the masses may differ from these."]}, "run_times": {"this_property": ["r²SCAN single point with band energies, 3 runs (8 atoms, 100 k-points): from 11 s (bands at 125 k-points) to 13 s (bands at 296 k-points) on 4 vCPUs (AMD EPYC), summing to 35 s.", "r²SCAN single point with band energies, 2 runs (8 atoms, 100 k-points, bands at 320 k-points): 7 s each on 16 vCPUs (AMD EPYC).", "BoltzTraP2, band interpolation and Boltzmann transport (8 atoms, 3 bands, 583 irreducible k-points): 13 s on 4 vCPUs (AMD EPYC).", "Together these used 6.9 vCPU-minutes."]}}